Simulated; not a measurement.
{"formula": "NdMgNi4H7", "space_group": "F-43m", "property": "band gap", "method": {"name": "HSE06, without phonons or spin–orbit coupling", "program": "our DFT code", "known_error": "In our tests on 44 magnetic insulators of 3d metals, HSE06 missed the measured gap, mostly an edge of absorption, by 0.7 eV on average, and was usually too wide."}, "notes": ["Whether the gap is direct is judged in the zone of the magnetic cell, which is twice as large as the crystal's primitive cell and folds its bands.", "Real 4f levels can lie within the gap, and absorb light below it.", "HSE06 can open a false gap in a magnetic chalcogenide, pnictide or intermetallic compound of V, Cr, Fe, Co or Ni that is really a metal, or make a real gap far too wide: in one of our tests three times the measured one.", "The remaining notes are on the crystal's structure and ground state.", "Nd is calculated as trivalent, with its 4f electrons held in the core, so their moment and levels are left out. Its PAW file is pslibrary's, regenerated with an added f projector that was set by agreement with VASP."], "caution": "The crystal's structure or ground state is in some doubt; see the notes after the results.", "structure": {"cell": {"a": 7.633}, "sites": [["Nd", "4a", 0, 0, 0], ["Mg", "4c", 0.25, 0.25, 0.25], ["Ni", "16e", 0.6227, 0.6227, 0.6227], ["H", "4b", 0.5, 0.5, 0.5], ["H", "24g", 0.5106, 0.25, 0.25]], "relaxed_in": "r²SCAN", "starting_structure": "a calculated one from the Materials Project"}, "values": {"band_gap_eV": 0.69, "gap_type": "indirect", "least_direct_gap_eV": 0.72, "sizes_of_the_largest_moments_within_atomic_spheres_μB": {"Ni": 0.66}}, "ground_state": {"method": "r²SCAN", "program": "our DFT code", "energy_above_hull_meV_per_atom": 100, "band_gap_eV": 0.0, "magnetic_order_without_4f_moments": "antiferromagnetic", "kind_of_order_is_decided_in_this_method": false}, "notes_on_the_results": {"notes": ["HSE06's result is from a start with a U on the d or f orbitals (but none in the result).", "From the usual start a spin turned over, and the run ended 1 meV per atom lower, with no atom moved.", "The structure was relaxed as a metal's, since r²SCAN leaves it no gap.", "The remaining notes are on the crystal's structure and ground state.", "The magnetic order is undecided, since the lowest states are too close to rank with confidence. DFT often gives a metal weak moments, outside its 4f shells, that the real one lacks, so this one's may not be real.", "In its magnetic order, a distortion strains the crystal by up to 0.3% and shifts atoms by up to 0.03 Å, which is averaged out in the structure that is given."]}, "run_times": {"this_property": ["Our DFT code, HSE06 single point with band energies, 4 runs (26 atoms, 64 k-points, spin-polarised): from 7.9 min to 19 min (both of those: bands at 5 k-points) on 16 vCPUs (AMD EPYC), summing to 51 min.", "Our DFT code, PBEsol+U single point, 2 runs (26 atoms, 16 k-points, spin-polarised): 28 to 64 s each on 4 vCPUs (AMD EPYC).", "Our DFT code, HSE06 single point (26 atoms, 64 k-points, spin-polarised): 3.6 min on 16 vCPUs (AMD EPYC).", "Together these used 15 vCPU-hours."]}}